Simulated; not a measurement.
{"formula": "Sr2Rh4PdSb3", "space_group": "P-4m2", "property": "orbital make-up of the electronic states", "method": {"name": "r²SCAN, with Löwdin's projections of the states", "program": "our DFT code", "known_error": "In our tests on 61 crystals, our DFT code and VASP agreed within 0.05 eV on a centre and 1 point on a share nine times in ten, but another choice of orbitals often changes a share by 10 to 60% of itself, and typically moves a centre by 0.1 eV, or by 0.3 for an early metal's d and 0.7 for a metal's p."}, "notes": ["Our DFT code projects the states on free atoms' orbitals, made orthogonal by Löwdin's method, and our own script averages over energy, so counts and shares are approximate.", "A shell's centre is the mean energy of the middle 80% of its filled states, over all its element's atoms, and its marks are the means around their 10% and 90% points. Its count includes its share of the bonds, so a formally empty shell has one too.", "Energies are from the Fermi level, and states are counted down to −12 eV, or −17 for Sb 5s and Sb 5p. A shell may have gaps between its marks, so its centre is a mean and needn't be a level. Weight in a distant band can pull a mark far out, and the centre too.", "Densities of states are of both spins, and are converged to about 5%, except beside narrow peaks and in dips. Those at the Fermi level are averaged over about 0.1 eV, so beside a steep edge they take in its tail.", "The rest of the states lies in shells that aren't named, such as most elements' outer s, or in no orbital, as between the atoms. Most metals' empty p shells aren't projected on, so their neighbours' counts and shares take in part of that weight.", "The empty d shell of Sr is projected on for the shares, and not for the counts.", "The d shell of Sr is wide enough to take in part of the neighbours' states, so its weight at the Fermi level can be too high.", "These states are calculated without spin–orbit coupling, which would split Sb 5p."], "structure": {"cell": {"a": 4.415, "c": 10.883}, "sites": [["Sr", "2g", 0, 0.5, 0.2588], ["Rh", "1a", 0, 0, 0], ["Rh", "1b", 0.5, 0.5, 0], ["Rh", "2g", 0, 0.5, 0.6321], ["Pd", "1c", 0.5, 0.5, 0.5], ["Sb", "1d", 0, 0, 0.5], ["Sb", "2g", 0, 0.5, 0.8681]], "relaxed_in": "r²SCAN", "starting_structure": "a calculated one from the Alexandria database"}, "values": {"filled_shells": {"Rh 4d": {"electrons_per_atom": 8.6, "centre_eV": -2.52, "lower_mark_eV": -4.5, "upper_mark_eV": -0.9}, "Pd 4d": {"electrons_per_atom": 9.4, "centre_eV": -2.78, "lower_mark_eV": -4.3, "upper_mark_eV": -0.9}, "Sb 5s": {"electrons_per_atom": 1.6, "centre_eV": -10.24, "lower_mark_eV": -10.8, "upper_mark_eV": -6.0}, "Sb 5p": {"electrons_per_atom": 3.5, "centre_eV": -3.84, "lower_mark_eV": -5.3, "upper_mark_eV": -0.9}}, "states_at_the_fermi_level_per_eV_per_atom": 0.79, "mean_states_per_eV_per_atom_in_ranges_from_the_fermi_level": {"−1.5 to 0 eV": 0.83, "−0.3 to 0 eV": 0.68, "0 to 0.3 eV": 0.8, "0 to 1.5 eV": 0.52}, "shares_at_the_fermi_level_percent": {"Rh 4d": 47, "Sb 5p": 20, "Pd 4d": 13, "Sr 4d": 11, "Sb 5s": 1, "the rest": 7}, "states_at_the_fermi_level_per_eV_per_atom_of_its_element": {"Sr 4d": 0.44, "Rh 4d": 0.93, "Pd 4d": 1.05, "Sb 5s": 0.038, "Sb 5p": 0.53}}, "ground_state": {"method": "r²SCAN", "program": "our DFT code", "energy_above_hull_meV_per_atom": 16, "magnetic_order": "none"}, "notes_on_the_results": {"notes": ["Within 1.5 eV of the Fermi level the density of states, per eV and atom and averaged over about 0.1 eV, is highest (1.18) at −1.20 eV. Within 1.5 eV of the Fermi level it is lowest (0.29) at the upper end of that range."]}, "run_times": {"this_property": ["Our DFT code, r²SCAN single point with density of states, 2 runs (10 atoms, 256 k-points, 1,350-point k-mesh for the density of states): 41 s each on 16 vCPUs (AMD EPYC).", "Of these, the runs added for the analysis of the shells (methods run: r²SCAN) used 11 vCPU-minutes.", "Of these, the runs added for the analysis of the Fermi level (methods run: r²SCAN) used 11 vCPU-minutes.", "A calculation may also rest on runs that weren't added for it."]}}